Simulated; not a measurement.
{"formula": "K4La3YS8", "space_group": "R-3m", "property": "band gap", "method": {"name": "HSE06, without phonons or spin–orbit coupling, but for the values that name the coupling", "program": "dft", "known_error": "In our tests on 150 semiconductors to which it gave 1 to 4 eV, HSE06 missed the measured gap by 0.3 eV on average, and was up to about 1 eV too narrow in ionic ones."}, "notes": ["Whether the gap is direct is left open, since the calculated cell is nearly 4 copies of a smaller one, whose bands it folds together."], "structure": {"cell": {"a": 8.422, "c": 21.788}, "sites": [["K", "3a", 0, 0, 0], ["K", "9e", 0.5, 0, 0], ["La", "9d", 0.5, 0, 0.5], ["Y", "3b", 0, 0, 0.5], ["S", "6c", 0, 0, 0.2379], ["S", "18h", 0.1611, 0.8389, 0.5696]], "relaxed_in": "r²SCAN+rVV10", "starting_structure": "a calculated one from the Alexandria database"}, "values": {"band_gap_eV": 3.36, "gap_type": null, "least_direct_gap_eV": null, "band_gap_with_spin_orbit_eV": 3.32}, "ground_state": {"method": "r²SCAN+rVV10", "program": "dft", "energy_above_hull_meV_per_atom": 8, "band_gap_eV": 2.81, "magnetic_order": "none"}, "notes_on_the_results": {"notes": ["The gap with spin–orbit coupling is HSE06's, less the 0.04 eV that the coupling takes from the gap in r²SCAN on this structure."]}, "run_times": {"this_property": ["HSE06 single point with band energies (16 atoms, 3×3×3 k-mesh, bands at 4 k-points): 59 s on 16 vCPUs (Intel Xeon).", "r²SCAN single point, 2 runs (16 atoms): 5 s (3×3×3 k-mesh) and 9 s (108 k-points) on 4 vCPUs (AMD EPYC).", "r²SCAN single point with band energies (16 atoms, 3×3×3 k-mesh, bands at 35 k-points): 7 s on 16 vCPUs (AMD EPYC).", "r²SCAN single point with band energies (16 atoms, 3×3×3 k-mesh, bands at 3 k-points): 5 s on 4 vCPUs (AMD EPYC).", "r²SCAN+SOC single point with band energies (16 atoms, 3×3×3 k-mesh, with a search for the band edges over many further k-points): 15 s on 16 vCPUs (Intel Xeon).", "Together these used 23 vCPU-minutes.", "Of these, the runs added for a study of the band edges with spin–orbit coupling (methods run: r²SCAN, r²SCAN+SOC) used 7.1 vCPU-minutes.", "A calculation may also rest on runs that weren't added for it."]}}